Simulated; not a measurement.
{"formula": "FePd9Bi2", "space_group": "P4/mmm", "property": "orbital make-up of the electronic states", "method": {"name": "r²SCAN, with Löwdin's projections of the states", "program": "our DFT code", "known_error": "In our tests on 61 crystals, our DFT code and VASP agreed within 0.05 eV on a centre and 1 point on a share nine times in ten, but another choice of orbitals often changes a share by 10 to 60% of itself, and typically moves a centre by 0.1 eV, or by 0.3 for an early metal's d and 0.7 for a metal's p."}, "notes": ["Our DFT code projects the states on free atoms' orbitals, made orthogonal by Löwdin's method, and our own script averages over energy, so counts and shares are approximate.", "A shell's centre is the mean energy of the middle 80% of its filled states, over all its element's atoms, and its marks are the means around their 10% and 90% points. Its count includes its share of the bonds, so a formally empty shell has one too.", "Energies are from the Fermi level, and states are counted down to −12 eV, or −17 for Bi 6s and Bi 6p. A shell may have gaps between its marks, so its centre is a mean and needn't be a level. Weight in a distant band can pull a mark far out, and the centre too.", "Densities of states are of both spins, and are converged to about 5%, except beside narrow peaks and in dips. Those at the Fermi level are averaged over about 0.1 eV, so beside a steep edge they take in its tail.", "The rest of the states lies in shells that aren't named, such as most elements' outer s, or in no orbital, as between the atoms. Most metals' empty p shells aren't projected on, so their neighbours' counts and shares take in part of that weight.", "These states are calculated without spin–orbit coupling, which would split Bi 6p.", "The remaining notes are on the crystal's structure and ground state.", "r²SCAN puts the magnetic metals Cr, Fe and Co too low in energy beside many of their compounds, so one that has been made can seem unstable, most of all where that element is among its competing phases.", "r²SCAN can give a metal moments that are too large, or that the real one lacks, and can choose the wrong order."], "structure": {"cell": {"a": 4.029, "c": 12.035}, "sites": [["Fe", "1a", 0, 0, 0], ["Pd", "1c", 0.5, 0.5, 0], ["Pd", "2e", 0, 0.5, 0.5], ["Pd", "2h", 0.5, 0.5, 0.3302], ["Pd", "4i", 0, 0.5, 0.1513], ["Bi", "2g", 0, 0, 0.3219]], "relaxed_in": "r²SCAN", "starting_structure": "a calculated one from the Alexandria database"}, "values": {"filled_shells": {"Fe 3d": {"electrons_per_atom": 6.3, "centre_eV": -4.25, "lower_mark_eV": -5.6, "upper_mark_eV": -1.4}, "Pd 4d": {"electrons_per_atom": 9.3, "centre_eV": -2.88, "lower_mark_eV": -4.8, "upper_mark_eV": -1.1}, "Bi 6s": {"electrons_per_atom": 1.7, "centre_eV": -11.43, "lower_mark_eV": -12.7, "upper_mark_eV": -2.6}, "Bi 6p": {"electrons_per_atom": 3.0, "centre_eV": -4.69, "lower_mark_eV": -6.3, "upper_mark_eV": -1.4}}, "states_at_the_fermi_level_per_eV_per_atom": 0.44, "mean_states_per_eV_per_atom_in_ranges_from_the_fermi_level": {"−1.5 to 0 eV": 0.87, "−0.3 to 0 eV": 0.35, "0 to 0.3 eV": 0.49, "0 to 1.5 eV": 0.59}, "shares_at_the_fermi_level_percent": {"Pd 4d": 47, "Fe 3d": 26, "Bi 6p": 18, "Bi 6s": 1, "the rest": 7}, "states_at_the_fermi_level_per_eV_per_atom_of_its_element": {"Fe 3d": 1.38, "Pd 4d": 0.28, "Bi 6s": 0.035, "Bi 6p": 0.49}}, "ground_state": {"method": "r²SCAN", "program": "our DFT code", "energy_above_hull_meV_per_atom": 13, "magnetic_order": "ferromagnetic"}, "notes_on_the_results": {"notes": ["Within 1.5 eV of the Fermi level the density of states, per eV and atom and averaged over about 0.1 eV, is highest (1.77) at the lower end of that range. Within 1.5 eV of the Fermi level it is lowest (0.32) at −0.15 eV."]}, "run_times": {"this_property": ["Our DFT code, r²SCAN single point with density of states (12 atoms, 243 k-points, 1,536-point k-mesh for the density of states, spin-polarised): 51 s on 16 vCPUs (AMD EPYC)."]}}